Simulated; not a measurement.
{"material": "amorphous Y₂O₃ on 4H-SiC", "family": "amorphous insulators on GaN and silicon carbide", "design": {"channel": "4H-SiC", "host": "Y", "guest": null, "share": 0.3, "nitrogen": 0}, "what": "one periodic stack of amorphous Y₂O₃ and 4H-SiC(0001), with two interfaces", "formula": "Y36C120H24O66Si120", "method": "Quenched from the melt with the learned potential PET-MAD, and partly relaxed in r²SCAN with the channel's inner planes held. The barriers use this stack's line-up, HSE06 edges for the channel, and dielectric-dependent PBE0 edges for the vibrating glass. The channel is two mirrored halves, whose backs are capped with hydrogen and face each other across a gap.", "check_against_measurements": {"summary": "Barriers for holes were compared with 18 photoemission values from three groups, mostly of simple oxides on GaN. A change of insulator within one group's values was 0.63 eV off, against 1.03 eV for predicting no change, but among the metal oxides alone it was hardly better than predicting no change. Barriers for electrons failed the same check (1.6 eV off, no better than no change), and oxynitrides, the interface's own dipole and the other properties are unchecked.", "properties": {"barrier for holes": {"bar": "missed, with an error in a change of 0.63 eV, where 0.5 was allowed and predicting no change gives 1.03", "least_change_taken_as_resolved": "0.65 eV"}}, "failed": {"barrier for electrons": "an error in a change of 1.63 eV, against a bar of 0.50 and 1.60 for predicting no change"}}, "caveats": ["The hybrid's gaps of these glasses can miss those of real films by about 2 eV either way. Silica's is 9.9 eV against a measured 8.9 (Afanas'ev and Stesmans, 2000), and MgO's barriers on GaN are 2.3 eV for holes and 0.1 for electrons, against a measured 1.2 and 2.8 (Supardan and colleagues, 2019)."], "caution": "Some of these results are doubtful; see the notes after them.", "quench_ps": 13.8, "barriers_ev": {"electrons": 0.155, "holes": 2.169}, "r2scan_gap_at_one_k_point_ev": 1.658, "largest_force_left_ev_angstrom": 0.082, "structure_from_learned_potential": {"lattice_angstrom": [[9.228, 5.328, 0.0], [-9.228, 5.328, 0.0], [0.0, 0.0, 45.457]], "sites_fractional": [["Si", 0.0024, 0.5013, 0.6022], ["Si", 0.1662, 0.8343, 0.6036], ["Si", 0.003, 0.0034, 0.6051], ["Si", 0.1693, 0.3388, 0.6023], ["Si", 0.3343, 0.6695, 0.6013], ["Si", 0.3349, 0.1695, 0.604], ["Si", 0.4973, 0.499, 0.6034], ["Si", 0.6686, 0.8361, 0.6045], ["Si", 0.5067, 0.0054, 0.6039], ["Si", 0.6671, 0.3354, 0.6021], ["Si", 0.8326, 0.6669, 0.6049], ["Si", 0.8402, 0.1718, 0.6031], ["C", 0.1669, 0.6695, 0.5885], ["C", 0.3362, 0.0019, 0.5906], ["C", 0.168, 0.1688, 0.59], ["C", 0.3348, 0.5029, 0.5883], ["C", 0.5038, 0.8379, 0.5896], ["C", 0.4996, 0.3338, 0.5889], ["C", 0.6673, 0.6681, 0.5905], ["C", 0.836, 0.0014, 0.5902], ["C", 0.6705, 0.1693, 0.5893], ["C", 0.8349, 0.5031, 0.5895], ["C", 0.9993, 0.8346, 0.5905], ["C", 0.0028, 0.3363, 0.5883], ["Si", 0.1664, 0.6672, 0.5473], ["Si", 0.334, 0.0003, 0.5481], ["Si", 0.1667, 0.1667, 0.548], ["Si", 0.3336, 0.5002, 0.5472], ["Si", 0.5011, 0.8346, 0.5477], ["Si", 0.4995, 0.3332, 0.5476], ["Si", 0.667, 0.6671, 0.5482], ["Si", 0.8339, 0.9999, 0.5481], ["Si", 0.6671, 0.1667, 0.5476], ["Si", 0.8336, 0.501, 0.5477], ["Si", 0.9994, 0.8334, 0.5482], ["Si", 0.0004, 0.3337, 0.5472], ["C", 0.1667, 0.5, 0.5337], ["C", 0.3333, 0.8333, 0.5337], ["C", 0.1667, 1.0, 0.5337], ["C", 0.3333, 0.3333, 0.5337], ["C", 0.5, 0.6667, 0.5337], ["C", 0.5, 0.1667, 0.5337], ["C", 0.6667, 0.5, 0.5337], ["C", 0.8333, 0.8333, 0.5337], ["C", 0.6667, 1.0, 0.5337], ["C", 0.8333, 0.3333, 0.5337], ["C", 0.0, 0.6667, 0.5337], ["C", 0.0, 0.1667, 0.5337], ["Si", 0.1667, 0.5, 0.4921], ["Si", 0.3333, 0.8333, 0.4921], ["Si", 0.1667, 1.0, 0.4921], ["Si", 0.3333, 0.3333, 0.4921], ["Si", 0.5, 0.6667, 0.4921], ["Si", 0.5, 0.1667, 0.4921], ["Si", 0.6667, 0.5, 0.4921], ["Si", 0.8333, 0.8333, 0.4921], ["Si", 0.6667, 1.0, 0.4921], ["Si", 0.8333, 0.3333, 0.4921], ["Si", 0.0, 0.6667, 0.4921], ["Si", 0.0, 0.1667, 0.4921], ["C", 0.1667, 0.6667, 0.4782], ["C", 0.3333, 0.0, 0.4782], ["C", 0.1667, 0.1667, 0.4782], ["C", 0.3333, 0.5, 0.4782], ["C", 0.5, 0.8333, 0.4782], ["C", 0.5, 0.3333, 0.4782], ["C", 0.6667, 0.6667, 0.4782], ["C", 0.8333, 0.0, 0.4782], ["C", 0.6667, 0.1667, 0.4782], ["C", 0.8333, 0.5, 0.4782], ["C", 0.0, 0.8333, 0.4782], ["C", 0.0, 0.3333, 0.4782], ["Si", 0.1667, 0.6667, 0.4367], ["Si", 0.3333, 0.0, 0.4367], ["Si", 0.1667, 0.1667, 0.4367], ["Si", 0.3333, 0.5, 0.4367], ["Si", 0.5, 0.8333, 0.4367], ["Si", 0.5, 0.3333, 0.4367], ["Si", 0.6667, 0.6667, 0.4367], ["Si", 0.8333, 0.0, 0.4367], ["Si", 0.6667, 0.1667, 0.4367], ["Si", 0.8333, 0.5, 0.4367], ["Si", 0.0, 0.8333, 0.4367], ["Si", 0.0, 0.3333, 0.4367], ["C", 1.0, 0.5, 0.423], ["C", 0.1667, 0.8333, 0.423], ["C", 0.0, 0.0, 0.423], ["C", 0.1667, 0.3333, 0.423], ["C", 0.3333, 0.6667, 0.423], ["C", 0.3333, 0.1667, 0.423], ["C", 0.5, 0.5, 0.423], ["C", 0.6667, 0.8333, 0.423], ["C", 0.5, 1.0, 0.423], ["C", 0.6667, 0.3333, 0.423], ["C", 0.8333, 0.6667, 0.423], ["C", 0.8333, 0.1667, 0.423], ["Si", 1.0, 0.5, 0.3813], ["Si", 0.1667, 0.8333, 0.3813], ["Si", 0.0, 0.0, 0.3813], ["Si", 0.1667, 0.3333, 0.3813], ["Si", 0.3333, 0.6667, 0.3813], ["Si", 0.3333, 0.1667, 0.3813], ["Si", 0.5, 0.5, 0.3813], ["Si", 0.6667, 0.8333, 0.3813], ["Si", 0.5, 1.0, 0.3813], ["Si", 0.6667, 0.3333, 0.3813], ["Si", 0.8333, 0.6667, 0.3813], ["Si", 0.8333, 0.1667, 0.3813], ["C", 0.1667, 0.6667, 0.3674], ["C", 0.3333, 0.0, 0.3674], ["C", 0.1667, 0.1667, 0.3674], ["C", 0.3333, 0.5, 0.3674], ["C", 0.5, 0.8333, 0.3674], ["C", 0.5, 0.3333, 0.3674], ["C", 0.6667, 0.6667, 0.3674], ["C", 0.8333, 0.0, 0.3674], ["C", 0.6667, 0.1667, 0.3674], ["C", 0.8333, 0.5, 0.3674], ["C", 0.0, 0.8333, 0.3674], ["C", 0.0, 0.3333, 0.3674], ["H", 0.1667, 0.6667, 0.3439], ["H", 0.3333, 0.0, 0.3439], ["H", 0.1667, 0.1667, 0.3439], ["H", 0.3333, 0.5, 0.3439], ["H", 0.5, 0.8333, 0.3439], ["H", 0.5, 0.3333, 0.3439], ["H", 0.6667, 0.6667, 0.3439], ["H", 0.8333, 0.0, 0.3439], ["H", 0.6667, 0.1667, 0.3439], ["H", 0.8333, 0.5, 0.3439], ["H", 0.0, 0.8333, 0.3439], ["H", 0.0, 0.3333, 0.3439], ["Si", 0.0065, 0.5032, 0.0018], ["Si", 0.1627, 0.836, 0.9988], ["Si", 0.9987, 0.0027, 0.9985], ["Si", 0.1636, 0.3343, 0.9984], ["Si", 0.3306, 0.6736, 0.0008], ["Si", 0.3334, 0.1735, 0.9965], ["Si", 0.4956, 0.507, 0.0004], ["Si", 0.6676, 0.8381, 0.0078], ["Si", 0.5011, 0.0088, 0.9983], ["Si", 0.6715, 0.3449, 0.9995], ["Si", 0.8371, 0.6706, 0.9995], ["Si", 0.8332, 0.1744, 0.9998], ["C", 0.168, 0.6745, 0.015], ["C", 0.3326, 0.0044, 0.0119], ["C", 0.166, 0.1692, 0.0125], ["C", 0.3288, 0.5039, 0.0137], ["C", 0.5009, 0.8402, 0.0135], ["C", 0.5004, 0.34, 0.0126], ["C", 0.6681, 0.6703, 0.0139], ["C", 0.8339, 0.0059, 0.0137], ["C", 0.6658, 0.1732, 0.0132], ["C", 0.8375, 0.5058, 0.0143], ["C", 0.9992, 0.8378, 0.0136], ["C", 0.0002, 0.3336, 0.0147], ["Si", 0.1666, 0.6681, 0.0558], ["Si", 0.333, 0.0013, 0.0543], ["Si", 0.1671, 0.1671, 0.0544], ["Si", 0.3314, 0.4996, 0.0552], ["Si", 0.4995, 0.8348, 0.0561], ["Si", 0.4994, 0.3337, 0.0546], ["Si", 0.6672, 0.6664, 0.0561], ["Si", 0.8345, 0.0018, 0.056], ["Si", 0.6663, 0.1684, 0.0549], ["Si", 0.8342, 0.5009, 0.0554], ["Si", 0.0006, 0.8341, 0.055], ["Si", 0.0003, 0.3332, 0.0556], ["C", 0.1667, 0.5, 0.0691], ["C", 0.3333, 0.8333, 0.0691], ["C", 0.1667, 1.0, 0.0691], ["C", 0.3333, 0.3333, 0.0691], ["C", 0.5, 0.6667, 0.0691], ["C", 0.5, 0.1667, 0.0691], ["C", 0.6667, 0.5, 0.0691], ["C", 0.8333, 0.8333, 0.0691], ["C", 0.6667, 1.0, 0.0691], ["C", 0.8333, 0.3333, 0.0691], ["C", 0.0, 0.6667, 0.0691], ["C", 0.0, 0.1667, 0.0691], ["Si", 0.1667, 0.5, 0.1108], ["Si", 0.3333, 0.8333, 0.1108], ["Si", 0.1667, 1.0, 0.1108], ["Si", 0.3333, 0.3333, 0.1108], ["Si", 0.5, 0.6667, 0.1108], ["Si", 0.5, 0.1667, 0.1108], ["Si", 0.6667, 0.5, 0.1108], ["Si", 0.8333, 0.8333, 0.1108], ["Si", 0.6667, 1.0, 0.1108], ["Si", 0.8333, 0.3333, 0.1108], ["Si", 0.0, 0.6667, 0.1108], ["Si", 0.0, 0.1667, 0.1108], ["C", 0.1667, 0.6667, 0.1247], ["C", 0.3333, 0.0, 0.1247], ["C", 0.1667, 0.1667, 0.1247], ["C", 0.3333, 0.5, 0.1247], ["C", 0.5, 0.8333, 0.1247], ["C", 0.5, 0.3333, 0.1247], ["C", 0.6667, 0.6667, 0.1247], ["C", 0.8333, 0.0, 0.1247], ["C", 0.6667, 0.1667, 0.1247], ["C", 0.8333, 0.5, 0.1247], ["C", 0.0, 0.8333, 0.1247], ["C", 0.0, 0.3333, 0.1247], ["Si", 0.1667, 0.6667, 0.1662], ["Si", 0.3333, 0.0, 0.1662], ["Si", 0.1667, 0.1667, 0.1662], ["Si", 0.3333, 0.5, 0.1662], ["Si", 0.5, 0.8333, 0.1662], ["Si", 0.5, 0.3333, 0.1662], ["Si", 0.6667, 0.6667, 0.1662], ["Si", 0.8333, 0.0, 0.1662], ["Si", 0.6667, 0.1667, 0.1662], ["Si", 0.8333, 0.5, 0.1662], ["Si", 0.0, 0.8333, 0.1662], ["Si", 0.0, 0.3333, 0.1662], ["C", 1.0, 0.5, 0.1799], ["C", 0.1667, 0.8333, 0.1799], ["C", 0.0, 0.0, 0.1799], ["C", 0.1667, 0.3333, 0.1799], ["C", 0.3333, 0.6667, 0.1799], ["C", 0.3333, 0.1667, 0.1799], ["C", 0.5, 0.5, 0.1799], ["C", 0.6667, 0.8333, 0.1799], ["C", 0.5, 1.0, 0.1799], ["C", 0.6667, 0.3333, 0.1799], ["C", 0.8333, 0.6667, 0.1799], ["C", 0.8333, 0.1667, 0.1799], ["Si", 1.0, 0.5, 0.2216], ["Si", 0.1667, 0.8333, 0.2216], ["Si", 0.0, 0.0, 0.2216], ["Si", 0.1667, 0.3333, 0.2216], ["Si", 0.3333, 0.6667, 0.2216], ["Si", 0.3333, 0.1667, 0.2216], ["Si", 0.5, 0.5, 0.2216], ["Si", 0.6667, 0.8333, 0.2216], ["Si", 0.5, 1.0, 0.2216], ["Si", 0.6667, 0.3333, 0.2216], ["Si", 0.8333, 0.6667, 0.2216], ["Si", 0.8333, 0.1667, 0.2216], ["C", 0.1667, 0.6667, 0.2354], ["C", 0.3333, 0.0, 0.2354], ["C", 0.1667, 0.1667, 0.2354], ["C", 0.3333, 0.5, 0.2354], ["C", 0.5, 0.8333, 0.2354], ["C", 0.5, 0.3333, 0.2354], ["C", 0.6667, 0.6667, 0.2354], ["C", 0.8333, 0.0, 0.2354], ["C", 0.6667, 0.1667, 0.2354], ["C", 0.8333, 0.5, 0.2354], ["C", 0.0, 0.8333, 0.2354], ["C", 0.0, 0.3333, 0.2354], ["H", 0.1667, 0.6667, 0.259], ["H", 0.3333, 0.0, 0.259], ["H", 0.1667, 0.1667, 0.259], ["H", 0.3333, 0.5, 0.259], ["H", 0.5, 0.8333, 0.259], ["H", 0.5, 0.3333, 0.259], ["H", 0.6667, 0.6667, 0.259], ["H", 0.8333, 0.0, 0.259], ["H", 0.6667, 0.1667, 0.259], ["H", 0.8333, 0.5, 0.259], ["H", 0.0, 0.8333, 0.259], ["H", 0.0, 0.3333, 0.259], ["Y", 0.2883, 0.0771, 0.7343], ["O", 0.364, 0.0051, 0.6968], ["Y", 0.7335, 0.2006, 0.7381], ["O", 0.5665, 0.2648, 0.8131], ["O", 0.0847, 0.0321, 0.7051], ["O", 0.1612, 0.4081, 0.8966], ["Y", 0.797, 0.6593, 0.8586], ["O", 0.8233, 0.6709, 0.9072], ["O", 0.6655, 0.3353, 0.6378], ["O", 0.5279, 0.5905, 0.75], ["Y", 0.0003, 0.8393, 0.6734], ["Y", 0.5226, 0.0342, 0.8067], ["O", 0.9795, 0.1902, 0.7556], ["O", 0.8317, 0.1758, 0.9644], ["Y", 0.3122, 0.5289, 0.9345], ["Y", 0.835, 0.4627, 0.6698], ["O", 0.8281, 0.6625, 0.6422], ["O", 0.4879, 0.0272, 0.8575], ["O", 0.8083, 0.7948, 0.699], ["Y", 0.1836, 0.2044, 0.6713], ["O", 0.9805, 0.996, 0.9632], ["Y", 0.4558, 0.394, 0.8062], ["O", 0.0804, 0.0934, 0.9081], ["Y", 0.0343, 0.6294, 0.7417], ["O", 0.8698, 0.9098, 0.7864], ["O", 0.6521, 0.4693, 0.6915], ["Y", 0.0417, 0.8365, 0.7988], ["O", 0.4413, 0.4692, 0.9083], ["O", 0.6932, 0.9776, 0.8269], ["O", 0.1632, 0.3357, 0.9622], ["Y", 0.8943, 0.1386, 0.8027], ["O", 0.2708, 0.8887, 0.8116], ["O", 0.9713, 0.3468, 0.8256], ["O", 0.4943, 0.5312, 0.9652], ["O", 0.8086, 0.4457, 0.7483], ["O", 0.5244, 0.1839, 0.7454], ["O", 0.4214, 0.7475, 0.9019], ["Y", 0.4763, 0.7517, 0.7371], ["O", 0.4793, 0.8267, 0.7831], ["O", 0.3701, 0.2753, 0.7048], ["Y", 0.3162, 0.2113, 0.9138], ["O", 0.6225, 0.7209, 0.857], ["O", 0.328, 0.6728, 0.6368], ["O", 0.6677, 0.8394, 0.6412], ["O", 0.3352, 0.1718, 0.6404], ["O", 0.8514, 0.1763, 0.6387], ["Y", 0.9465, 0.5651, 0.9334], ["O", 0.8827, 0.3637, 0.9114], ["O", 0.5183, 0.0119, 0.6416], ["O", 0.0208, 0.6254, 0.7921], ["O", 0.7406, 0.1889, 0.7859], ["Y", 0.5704, 0.2703, 0.8613], ["O", 0.005, 0.4969, 0.6382], ["Y", 0.6133, 0.9169, 0.874], ["Y", 0.1777, 0.5137, 0.6687], ["O", 0.1143, 0.6955, 0.9034], ["O", 0.3356, 0.1832, 0.961], ["O", 0.0162, 0.8214, 0.8476], ["Y", 0.5735, 0.4156, 0.7359], ["Y", 0.1984, 0.3627, 0.7436], ["Y", 0.3251, 0.8463, 0.9317], ["Y", 0.6305, 0.5065, 0.9327], ["O", 0.0141, 0.0071, 0.6417], ["Y", 0.335, 0.8424, 0.6671], ["Y", 0.9813, 0.2102, 0.9256], ["Y", 0.8972, 0.9557, 0.736], ["O", 0.2702, 0.9873, 0.9051], ["O", 0.2241, 0.6418, 0.8499], ["O", 0.7229, 0.2348, 0.6899], ["O", 0.4882, 0.493, 0.6389], ["Y", 0.6342, 0.7591, 0.8059], ["O", 0.8335, 0.6647, 0.9638], ["O", 0.2185, 0.5836, 0.7528], ["O", 0.0484, 0.6404, 0.6922], ["O", 0.7513, 0.0667, 0.9059], ["O", 0.1334, 0.3455, 0.6989], ["O", 0.0893, 0.8594, 0.7507], ["O", 0.5038, 0.0098, 0.9622], ["Y", 0.2541, 0.6618, 0.8016], ["O", 0.3977, 0.5644, 0.8153], ["O", 0.4154, 0.3473, 0.8536], ["O", 0.0326, 0.5035, 0.9672], ["Y", 0.8105, 0.4188, 0.803], ["O", 0.7992, 0.4531, 0.8541], ["Y", 0.7135, 0.0354, 0.67], ["Y", 0.3816, 0.5441, 0.8656], ["Y", 0.0166, 0.4592, 0.8687], ["O", 0.3369, 0.6962, 0.9655], ["O", 0.1474, 0.8267, 0.9625], ["Y", 0.6229, 0.6461, 0.6705], ["O", 0.6874, 0.3642, 0.9636], ["O", 0.3205, 0.2736, 0.7669], ["O", 0.1721, 0.3496, 0.6383], ["O", 0.5598, 0.2884, 0.9094], ["O", 0.699, 0.5816, 0.8099], ["O", 0.1621, 0.8331, 0.6399], ["Y", 0.0227, 0.8889, 0.9267], ["Y", 0.5048, 0.2205, 0.6738], ["O", 0.6952, 0.9744, 0.7223], ["Y", 0.2314, 0.852, 0.8625], ["Y", 0.6745, 0.1902, 0.9327], ["O", 0.3947, 0.6969, 0.6925]]}, "structure_after_r2scan": {"lattice_angstrom": [[9.228, 5.328, 0.0], [-9.228, 5.328, 0.0], [0.0, 0.0, 45.457]], "sites_fractional": [["Si", 0.0002, 0.4961, 0.6017], ["Si", 0.165, 0.8279, 0.6028], ["Si", 0.0009, 0.9968, 0.6053], ["Si", 0.1677, 0.3333, 0.6022], ["Si", 0.3314, 0.6631, 0.6014], ["Si", 0.3329, 0.1657, 0.6037], ["Si", 0.4952, 0.4942, 0.603], ["Si", 0.6662, 0.83, 0.604], ["Si", 0.5047, 0.0005, 0.6036], ["Si", 0.663, 0.3294, 0.6021], ["Si", 0.8331, 0.6617, 0.6043], ["Si", 0.8386, 0.1681, 0.6025], ["C", 0.1653, 0.6642, 0.5881], ["C", 0.3347, 0.998, 0.5905], ["C", 0.1655, 0.1636, 0.5899], ["C", 0.3332, 0.4984, 0.5882], ["C", 0.5012, 0.8326, 0.5897], ["C", 0.4977, 0.33, 0.5886], ["C", 0.6667, 0.6636, 0.5904], ["C", 0.8343, 0.997, 0.5904], ["C", 0.6685, 0.165, 0.5892], ["C", 0.8323, 0.4971, 0.5894], ["C", 0.9987, 0.8303, 0.5903], ["C", 0.0018, 0.3321, 0.588], ["Si", 0.1661, 0.6661, 0.5472], ["Si", 0.3339, 0.9998, 0.5481], ["Si", 0.1661, 0.1658, 0.548], ["Si", 0.3332, 0.4995, 0.5472], ["Si", 0.5005, 0.8336, 0.5478], ["Si", 0.4991, 0.3326, 0.5475], ["Si", 0.6669, 0.6662, 0.5482], ["Si", 0.8338, 0.9992, 0.5482], ["Si", 0.6667, 0.166, 0.5476], ["Si", 0.833, 0.4998, 0.5477], ["Si", 0.9993, 0.8327, 0.5481], ["Si", 0.0004, 0.3331, 0.5471], ["C", 0.1667, 0.5, 0.5337], ["C", 0.3333, 0.8333, 0.5337], ["C", 0.1667, 1.0, 0.5337], ["C", 0.3333, 0.3333, 0.5337], ["C", 0.5, 0.6667, 0.5337], ["C", 0.5, 0.1667, 0.5337], ["C", 0.6667, 0.5, 0.5337], ["C", 0.8333, 0.8333, 0.5337], ["C", 0.6667, 1.0, 0.5337], ["C", 0.8333, 0.3333, 0.5337], ["C", 0.0, 0.6667, 0.5337], ["C", 0.0, 0.1667, 0.5337], ["Si", 0.1667, 0.5, 0.4921], ["Si", 0.3333, 0.8333, 0.4921], ["Si", 0.1667, 1.0, 0.4921], ["Si", 0.3333, 0.3333, 0.4921], ["Si", 0.5, 0.6667, 0.4921], ["Si", 0.5, 0.1667, 0.4921], ["Si", 0.6667, 0.5, 0.4921], ["Si", 0.8333, 0.8333, 0.4921], ["Si", 0.6667, 1.0, 0.4921], ["Si", 0.8333, 0.3333, 0.4921], ["Si", 0.0, 0.6667, 0.4921], ["Si", 0.0, 0.1667, 0.4921], ["C", 0.1667, 0.6667, 0.4782], ["C", 0.3333, 0.0, 0.4782], ["C", 0.1667, 0.1667, 0.4782], ["C", 0.3333, 0.5, 0.4782], ["C", 0.5, 0.8333, 0.4782], ["C", 0.5, 0.3333, 0.4782], ["C", 0.6667, 0.6667, 0.4782], ["C", 0.8333, 0.0, 0.4782], ["C", 0.6667, 0.1667, 0.4782], ["C", 0.8333, 0.5, 0.4782], ["C", 0.0, 0.8333, 0.4782], ["C", 0.0, 0.3333, 0.4782], ["Si", 0.1667, 0.6667, 0.4367], ["Si", 0.3333, 0.0, 0.4367], ["Si", 0.1667, 0.1667, 0.4367], ["Si", 0.3333, 0.5, 0.4367], ["Si", 0.5, 0.8333, 0.4367], ["Si", 0.5, 0.3333, 0.4367], ["Si", 0.6667, 0.6667, 0.4367], ["Si", 0.8333, 0.0, 0.4367], ["Si", 0.6667, 0.1667, 0.4367], ["Si", 0.8333, 0.5, 0.4367], ["Si", 0.0, 0.8333, 0.4367], ["Si", 0.0, 0.3333, 0.4367], ["C", 1.0, 0.5, 0.423], ["C", 0.1667, 0.8333, 0.423], ["C", 0.0, 0.0, 0.423], ["C", 0.1667, 0.3333, 0.423], ["C", 0.3333, 0.6667, 0.423], ["C", 0.3333, 0.1667, 0.423], ["C", 0.5, 0.5, 0.423], ["C", 0.6667, 0.8333, 0.423], ["C", 0.5, 1.0, 0.423], ["C", 0.6667, 0.3333, 0.423], ["C", 0.8333, 0.6667, 0.423], ["C", 0.8333, 0.1667, 0.423], ["Si", 1.0, 0.5, 0.3813], ["Si", 0.1667, 0.8333, 0.3813], ["Si", 0.0, 0.0, 0.3813], ["Si", 0.1667, 0.3333, 0.3813], ["Si", 0.3333, 0.6667, 0.3813], ["Si", 0.3333, 0.1667, 0.3813], ["Si", 0.5, 0.5, 0.3813], ["Si", 0.6667, 0.8333, 0.3813], ["Si", 0.5, 1.0, 0.3813], ["Si", 0.6667, 0.3333, 0.3813], ["Si", 0.8333, 0.6667, 0.3813], ["Si", 0.8333, 0.1667, 0.3813], ["C", 0.1667, 0.6667, 0.3674], ["C", 0.3333, 0.0, 0.3674], ["C", 0.1667, 0.1667, 0.3674], ["C", 0.3333, 0.5, 0.3674], ["C", 0.5, 0.8333, 0.3674], ["C", 0.5, 0.3333, 0.3674], ["C", 0.6667, 0.6667, 0.3674], ["C", 0.8333, 0.0, 0.3674], ["C", 0.6667, 0.1667, 0.3674], ["C", 0.8333, 0.5, 0.3674], ["C", 0.0, 0.8333, 0.3674], ["C", 0.0, 0.3333, 0.3674], ["H", 0.1667, 0.6667, 0.3439], ["H", 0.3333, 0.0, 0.3439], ["H", 0.1667, 0.1667, 0.3439], ["H", 0.3333, 0.5, 0.3439], ["H", 0.5, 0.8333, 0.3439], ["H", 0.5, 0.3333, 0.3439], ["H", 0.6667, 0.6667, 0.3439], ["H", 0.8333, 0.0, 0.3439], ["H", 0.6667, 0.1667, 0.3439], ["H", 0.8333, 0.5, 0.3439], ["H", 0.0, 0.8333, 0.3439], ["H", 0.0, 0.3333, 0.3439], ["Si", 0.0064, 0.5019, 0.0012], ["Si", 0.1641, 0.8361, 0.9993], ["Si", 0.9958, 0.9983, 0.9987], ["Si", 0.1607, 0.3288, 0.9986], ["Si", 0.3301, 0.6688, 0.0004], ["Si", 0.3341, 0.1708, 0.9957], ["Si", 0.4941, 0.5038, 0.0001], ["Si", 0.6668, 0.8351, 0.0078], ["Si", 0.4989, 0.0031, 0.9988], ["Si", 0.672, 0.3389, 0.9992], ["Si", 0.8357, 0.6661, 0.9994], ["Si", 0.8314, 0.169, 0.0], ["C", 0.1681, 0.6724, 0.0146], ["C", 0.333, 0.0033, 0.0122], ["C", 0.1654, 0.1651, 0.0121], ["C", 0.3272, 0.4995, 0.0135], ["C", 0.4994, 0.8357, 0.0137], ["C", 0.5012, 0.3374, 0.0119], ["C", 0.6671, 0.6672, 0.0136], ["C", 0.833, 0.0026, 0.0142], ["C", 0.6647, 0.1684, 0.0132], ["C", 0.8366, 0.5021, 0.014], ["C", 0.9978, 0.8342, 0.0135], ["C", 0.9987, 0.3314, 0.0143], ["Si", 0.1667, 0.6677, 0.0555], ["Si", 0.3332, 0.0013, 0.0543], ["Si", 0.1669, 0.166, 0.0542], ["Si", 0.3309, 0.4987, 0.0551], ["Si", 0.4992, 0.8339, 0.0561], ["Si", 0.4995, 0.3331, 0.0543], ["Si", 0.6671, 0.6661, 0.056], ["Si", 0.8341, 0.0011, 0.0562], ["Si", 0.666, 0.1675, 0.055], ["Si", 0.8342, 0.5004, 0.0552], ["Si", 0.0002, 0.8334, 0.055], ["Si", 0.9998, 0.3328, 0.0553], ["C", 0.1667, 0.5, 0.0691], ["C", 0.3333, 0.8333, 0.0691], ["C", 0.1667, 1.0, 0.0691], ["C", 0.3333, 0.3333, 0.0691], ["C", 0.5, 0.6667, 0.0691], ["C", 0.5, 0.1667, 0.0691], ["C", 0.6667, 0.5, 0.0691], ["C", 0.8333, 0.8333, 0.0691], ["C", 0.6667, 1.0, 0.0691], ["C", 0.8333, 0.3333, 0.0691], ["C", 0.0, 0.6667, 0.0691], ["C", 0.0, 0.1667, 0.0691], ["Si", 0.1667, 0.5, 0.1108], ["Si", 0.3333, 0.8333, 0.1108], ["Si", 0.1667, 1.0, 0.1108], ["Si", 0.3333, 0.3333, 0.1108], ["Si", 0.5, 0.6667, 0.1108], ["Si", 0.5, 0.1667, 0.1108], ["Si", 0.6667, 0.5, 0.1108], ["Si", 0.8333, 0.8333, 0.1108], ["Si", 0.6667, 1.0, 0.1108], ["Si", 0.8333, 0.3333, 0.1108], ["Si", 0.0, 0.6667, 0.1108], ["Si", 0.0, 0.1667, 0.1108], ["C", 0.1667, 0.6667, 0.1247], ["C", 0.3333, 0.0, 0.1247], ["C", 0.1667, 0.1667, 0.1247], ["C", 0.3333, 0.5, 0.1247], ["C", 0.5, 0.8333, 0.1247], ["C", 0.5, 0.3333, 0.1247], ["C", 0.6667, 0.6667, 0.1247], ["C", 0.8333, 0.0, 0.1247], ["C", 0.6667, 0.1667, 0.1247], ["C", 0.8333, 0.5, 0.1247], ["C", 0.0, 0.8333, 0.1247], ["C", 0.0, 0.3333, 0.1247], ["Si", 0.1667, 0.6667, 0.1662], ["Si", 0.3333, 0.0, 0.1662], ["Si", 0.1667, 0.1667, 0.1662], ["Si", 0.3333, 0.5, 0.1662], ["Si", 0.5, 0.8333, 0.1662], ["Si", 0.5, 0.3333, 0.1662], ["Si", 0.6667, 0.6667, 0.1662], ["Si", 0.8333, 0.0, 0.1662], ["Si", 0.6667, 0.1667, 0.1662], ["Si", 0.8333, 0.5, 0.1662], ["Si", 0.0, 0.8333, 0.1662], ["Si", 0.0, 0.3333, 0.1662], ["C", 1.0, 0.5, 0.1799], ["C", 0.1667, 0.8333, 0.1799], ["C", 0.0, 0.0, 0.1799], ["C", 0.1667, 0.3333, 0.1799], ["C", 0.3333, 0.6667, 0.1799], ["C", 0.3333, 0.1667, 0.1799], ["C", 0.5, 0.5, 0.1799], ["C", 0.6667, 0.8333, 0.1799], ["C", 0.5, 1.0, 0.1799], ["C", 0.6667, 0.3333, 0.1799], ["C", 0.8333, 0.6667, 0.1799], ["C", 0.8333, 0.1667, 0.1799], ["Si", 1.0, 0.5, 0.2216], ["Si", 0.1667, 0.8333, 0.2216], ["Si", 0.0, 0.0, 0.2216], ["Si", 0.1667, 0.3333, 0.2216], ["Si", 0.3333, 0.6667, 0.2216], ["Si", 0.3333, 0.1667, 0.2216], ["Si", 0.5, 0.5, 0.2216], ["Si", 0.6667, 0.8333, 0.2216], ["Si", 0.5, 1.0, 0.2216], ["Si", 0.6667, 0.3333, 0.2216], ["Si", 0.8333, 0.6667, 0.2216], ["Si", 0.8333, 0.1667, 0.2216], ["C", 0.1667, 0.6667, 0.2354], ["C", 0.3333, 0.0, 0.2354], ["C", 0.1667, 0.1667, 0.2354], ["C", 0.3333, 0.5, 0.2354], ["C", 0.5, 0.8333, 0.2354], ["C", 0.5, 0.3333, 0.2354], ["C", 0.6667, 0.6667, 0.2354], ["C", 0.8333, 0.0, 0.2354], ["C", 0.6667, 0.1667, 0.2354], ["C", 0.8333, 0.5, 0.2354], ["C", 0.0, 0.8333, 0.2354], ["C", 0.0, 0.3333, 0.2354], ["H", 0.1667, 0.6667, 0.259], ["H", 0.3333, 0.0, 0.259], ["H", 0.1667, 0.1667, 0.259], ["H", 0.3333, 0.5, 0.259], ["H", 0.5, 0.8333, 0.259], ["H", 0.5, 0.3333, 0.259], ["H", 0.6667, 0.6667, 0.259], ["H", 0.8333, 0.0, 0.259], ["H", 0.6667, 0.1667, 0.259], ["H", 0.8333, 0.5, 0.259], ["H", 0.0, 0.8333, 0.259], ["H", 0.0, 0.3333, 0.259], ["Y", 0.2632, 0.0472, 0.7339], ["O", 0.2905, 0.9779, 0.6903], ["Y", 0.7119, 0.1619, 0.7368], ["O", 0.5289, 0.1949, 0.8147], ["O", 0.0646, 0.0241, 0.709], ["O", 0.1482, 0.3583, 0.8961], ["Y", 0.7688, 0.5933, 0.8587], ["O", 0.8012, 0.6255, 0.9065], ["O", 0.6534, 0.3233, 0.6378], ["O", 0.553, 0.5896, 0.7512], ["Y", 0.0197, 0.8285, 0.675], ["Y", 0.4974, 0.968, 0.8076], ["O", 0.939, 0.1389, 0.7542], ["O", 0.8265, 0.1609, 0.9645], ["Y", 0.3025, 0.5084, 0.9347], ["Y", 0.8259, 0.4356, 0.6695], ["O", 0.8323, 0.6542, 0.6416], ["O", 0.4729, 0.9581, 0.8556], ["O", 0.8179, 0.7618, 0.6988], ["Y", 0.1696, 0.1866, 0.6707], ["O", 0.9696, 0.9865, 0.9633], ["Y", 0.4189, 0.3226, 0.809], ["O", 0.0692, 0.0454, 0.9084], ["Y", 0.0176, 0.583, 0.7415], ["O", 0.8509, 0.8551, 0.7856], ["O", 0.6403, 0.4427, 0.6915], ["Y", 0.0266, 0.7844, 0.799], ["O", 0.4267, 0.4379, 0.9088], ["O", 0.6696, 0.9133, 0.8253], ["O", 0.1533, 0.3216, 0.9623], ["Y", 0.8616, 0.0771, 0.8008], ["O", 0.247, 0.8273, 0.813], ["O", 0.9475, 0.2843, 0.8233], ["O", 0.4899, 0.5255, 0.9648], ["O", 0.7862, 0.3998, 0.7487], ["O", 0.5028, 0.1519, 0.7366], ["O", 0.3944, 0.7091, 0.9006], ["Y", 0.4582, 0.7143, 0.7371], ["O", 0.4475, 0.7638, 0.7833], ["O", 0.35, 0.2663, 0.7058], ["Y", 0.3057, 0.1838, 0.911], ["O", 0.5983, 0.6608, 0.8565], ["O", 0.3223, 0.662, 0.637], ["O", 0.6648, 0.8288, 0.6408], ["O", 0.331, 0.168, 0.6399], ["O", 0.8494, 0.1749, 0.6382], ["Y", 0.9241, 0.5223, 0.9311], ["O", 0.8818, 0.3253, 0.9111], ["O", 0.5173, 0.0042, 0.6415], ["O", 0.9929, 0.5695, 0.7919], ["O", 0.704, 0.1295, 0.7847], ["Y", 0.5322, 0.1909, 0.8636], ["O", 0.9996, 0.4891, 0.6376], ["Y", 0.5992, 0.863, 0.8741], ["Y", 0.1663, 0.4992, 0.6687], ["O", 0.1024, 0.7025, 0.9085], ["O", 0.3411, 0.1817, 0.96], ["O", 0.9889, 0.7507, 0.8471], ["Y", 0.5613, 0.3923, 0.7357], ["Y", 0.1585, 0.3019, 0.7409], ["Y", 0.3185, 0.8344, 0.9324], ["Y", 0.6128, 0.4747, 0.9339], ["O", 0.0091, 0.9929, 0.6421], ["Y", 0.3357, 0.8325, 0.6662], ["Y", 0.974, 0.1689, 0.9278], ["Y", 0.8658, 0.9069, 0.7357], ["O", 0.3249, 0.9932, 0.8986], ["O", 0.1874, 0.5774, 0.851], ["O", 0.7079, 0.2075, 0.6891], ["O", 0.4864, 0.4873, 0.6385], ["Y", 0.6067, 0.6912, 0.8033], ["O", 0.8313, 0.6566, 0.9633], ["O", 0.1897, 0.5221, 0.7535], ["O", 0.0294, 0.6097, 0.6927], ["O", 0.7333, 0.0273, 0.9055], ["O", 0.0969, 0.3159, 0.6971], ["O", 0.0884, 0.8169, 0.7509], ["O", 0.4981, 0.997, 0.9627], ["Y", 0.223, 0.5969, 0.802], ["O", 0.3673, 0.5003, 0.8159], ["O", 0.3802, 0.2782, 0.8571], ["O", 0.0322, 0.5052, 0.9664], ["Y", 0.7762, 0.3602, 0.8028], ["O", 0.7724, 0.3857, 0.8534], ["Y", 0.717, 0.0239, 0.6681], ["Y", 0.3566, 0.4919, 0.8661], ["Y", 0.9864, 0.3842, 0.8661], ["O", 0.3362, 0.6842, 0.9648], ["O", 0.1545, 0.8372, 0.9631], ["Y", 0.643, 0.6339, 0.6676], ["O", 0.6919, 0.3499, 0.963], ["O", 0.2958, 0.2312, 0.7672], ["O", 0.17, 0.3393, 0.6381], ["O", 0.5681, 0.275, 0.9086], ["O", 0.6584, 0.5051, 0.8092], ["O", 0.1609, 0.8182, 0.6389], ["Y", 0.991, 0.8425, 0.9305], ["Y", 0.4902, 0.2046, 0.6744], ["O", 0.6678, 0.9307, 0.7198], ["Y", 0.214, 0.7975, 0.8636], ["Y", 0.667, 0.1618, 0.9326], ["O", 0.3528, 0.677, 0.6955]]}, "definitions": "The barrier for holes is the channel's valence edge less the insulator's, and that for electrons is the insulator's conduction edge less the channel's. By our own rule, the glass's valence edge passes over one filled level for every 20 anions, which in oxides usually puts it 0.2 to 0.7 eV under the highest, and with nitrogen can put it further. Its conduction edge passes over up to as many empty levels that are spread over fewer than ten atoms.", "notes_on_the_results": {"known_limit": "Against 12 measured cases on GaN and SiC, ten of this method's conduction edges were within about 0.8 eV, as often high as low. MgO's was about 3 eV too low, and that of an oxide of Al and Ti 1.5 eV too high. So a change in the barrier for electrons between insulators was no better than predicting none. "}, "run_times": ["r²SCAN and HSE06 on the channel's crystal (8 atoms): 8 s on 16 vCPUs (Intel Xeon).", "melt, quench and vibrations of the glass with PET-MAD, 6 runs (100 atoms): 794 to 1,457 s each on 4 vCPUs (AMD EPYC, Intel Xeon).", "r²SCAN relaxation of the glass in the DFT code, 6 runs (100 atoms): 71 to 793 s each on 16 vCPUs (AMD EPYC, Intel Xeon).", "levels of the glass in the DFT code, once with HSE06 and twice with dielectric-dependent PBE0, 6 runs (100 atoms): 268 to 374 s each on 16 vCPUs (AMD EPYC, Intel Xeon).", "melt and quench of the insulator on the channel with PET-MAD, 10 runs (270 atoms): 804 to 2,612 s each on 16 vCPUs (AMD EPYC, Intel Xeon).", "r²SCAN relaxation of the stack in the DFT code, 10 runs (366 atoms): 204 to 384 s each on 16 vCPUs (AMD EPYC, Intel Xeon)."]}